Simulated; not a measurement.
{"formula": "Fe2N", "space_group": "P-31m", "property": "dilute substitutional solute", "of": {"solute": "Si"}, "method": {"name": "r²SCAN supercell, relaxed in a fixed cell and corrected for its strain", "program": "dft", "known_error": "In pure non-magnetic metals, plain r²SCAN missed 22 measured heats of solution by 0.13 eV on average and up to 0.5, 32 changes of volume by 0.6 Å³ and up to 3.8, with transition metals' the worst, and 18 bindings with a vacancy by 0.07 eV and up to 0.2, and all three heats at saturation were 0.3 to 0.7 eV too high; no compound was checked; no magnet was checked in this functional."}, "notes": ["One atom of Si took the place of one of Fe or N in a ferrimagnetic supercell of 72 atoms that repeats every 9.5 Å, and the atoms were relaxed in the fixed cell. Each of four unlike sites was calculated.", "An element's sites are numbered in the order in which the structure lists them.", "The remaining notes are on the crystal's structure and ground state.", "r²SCAN can give a metal moments that are too large, or that the real one lacks, and can choose the wrong order."], "caution": "The crystal's structure or ground state is in some doubt; see the notes after the results.", "values": {"replaces": "Fe", "heat_of_solution_from_its_element_eV": 0.56, "chemical_potential_of_the_replaced_atom_for_that_heat_from_its_element_eV": -0.04, "heat_of_solution_at_saturation_eV": 3.2, "change_of_volume_Å3_per_solute_atom": 1.9}, "structure": {"cell": {"a": 4.902, "c": 4.362}, "sites": [["Fe", "6k", 0.3426, 0, 0.2384], ["N", "1a", 0, 0, 0], ["N", "2d", "1/3", "2/3", 0.5]], "relaxed_in": "r²SCAN", "starting_structure": "a calculated one from the Materials Project"}, "ground_state": {"method": "r²SCAN", "program": "dft", "energy_above_hull_meV_per_atom": 108, "magnetic_order": "ferrimagnetic", "kind_of_order_is_decided_in_this_method": false}, "notes_on_the_results": {"notes": ["Its heat of solution on Fe is 0.56 eV, counted from Si (space group Fd-3m). By these energies the host lies above a mixture of other phases, and so can't grow in equilibrium. The conditions that those would set stand in for its growth, with a chemical potential, counted from the element at 0 K, of −0.04 eV for Fe. Those conditions are richer in its gas than 1 bar at 1000 K, so that limit isn't kept here. The heat would be 0.73 eV on Fe, 1.10 eV on N1 and 1.53 eV on N2. At saturation the heat on Fe is 3.20 eV, with chemical potentials, counted from the elements at 0 K, of −2.64 eV for Si and −0.04 eV for Fe, in equilibrium with solid Fe₈N from the Materials Project, solid FeN from the Materials Project and solid Si₃N₄ from the Materials Project. The higher the heat at saturation, the less dissolves. The host lies 108 meV per atom above its competing phases of other formulas, and is taken as level with them for the chemical potentials, which is a convention: setting them by the host and some of those phases could move a heat by many times that much.", "With the Si on Fe, relaxing moves the nearest atoms: 3 N by 0.18 to 0.35 Å inwards. The Si ends 0.28 Å off the site, and as nearest neighbours has 3 N at 1.76 Å. By the cell's stress and the host's bulk modulus, each atom of Si would swell the crystal by 1.9 Å³, or 19% of a mean atom's volume. The Si has next to no moment. It changes the crystal's net moment by +4.59 μB.", "On Fe the Si would change the volume by +0.7 Å³, and has 3 N at 1.78 Å. On N1 it would change the volume by +12.2 Å³, and has 6 Fe at 2.22 Å. On N2 it would change the volume by +10.2 Å³, ends 0.59 Å off the site, and has 6 Fe at 2.10 to 2.38 Å.", "No site between the atoms was calculated. Each cell was relaxed again after the Si had been pushed 0.3 Å off its place, so that no symmetry could hold it. That lowered the cell's energy by 0.08 eV for the lone Si on N2, and the results above are for that form. A lower form may still have been missed. Zero-point motion and the entropy of vibrations are left out.", "The remaining notes are on the crystal's structure and ground state.", "The magnetic order is undecided, since the lowest states are too close to rank with confidence.", "In its magnetic order, a distortion strains the crystal by up to 2.9% and shifts atoms by up to 0.07 Å, which is averaged out in the structure that is given."]}, "run_times": {"this_property": ["Choice of a supercell: 3 s on 16 vCPUs (AMD EPYC).", "r²SCAN single point, 8 runs (spin-polarised): from 16 s (9 atoms, 1,536 k-points) to 30 min (72 atoms, 192 k-points) on 16 vCPUs, summing to 68 min.", "r²SCAN relaxation in a fixed cell, 13 runs (72 atoms, 3×3×3 k-mesh, spin-polarised): from 86 s (5 steps) to 18 min (12 steps) on 16 vCPUs, summing to 77 min.", "Together these used 39 vCPU-hours.", "Its runs, timed or not, include those on the perfect crystal, but not any shared ones behind its elements' energies and its competing phases."]}}